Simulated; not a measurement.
{"formula": "Sr2Pd3GeSb4", "space_group": "P-4m2", "property": "plasma frequency and Fermi velocity", "method": {"name": "r²SCAN", "program": "The DFT code and BoltzTraP2 26.3.1", "known_error": "In our tests on 28 metals, its plasma frequencies missed the measured ones by 13% in the median and were mostly too high, most of all in the magnets Fe and FeSn, at 1.7 and 2.6 times the measured."}, "notes": ["BoltzTraP2 interpolated the bands from 550 irreducible k-points. The sums over the Fermi surface are at 300 K, without spin–orbit coupling. The plasma frequency is Drude's, unscreened. All electrons are taken to have one mean free path λ, which isn't calculated. Correlations that make electrons heavier are left out."], "structure": {"cell": {"a": 4.767, "c": 10.679}, "sites": [["Sr", "2g", 0, 0.5, 0.2496], ["Pd", "1a", 0, 0, 0], ["Pd", "2g", 0, 0.5, 0.6217], ["Ge", "1b", 0.5, 0.5, 0], ["Sb", "1c", 0.5, 0.5, 0.5], ["Sb", "1d", 0, 0, 0.5], ["Sb", "2g", 0, 0.5, 0.868]], "relaxed_in": "r²SCAN", "starting_structure": "a calculated one from the Alexandria database"}, "values": {"plasma_frequency_eV": 3.59, "rms_fermi_velocity_1e5_m_per_s": 5.94, "resistivity_times_mean_free_path_1e-16_ohm_m2": 24.8, "lowest_plasma_frequency_eV": 1.67, "highest_plasma_frequency_eV": 4.23, "resistivity_times_mean_free_path_along_best_axis_1e-16_ohm_m2": 18.2, "resistivity_times_mean_free_path_along_worst_axis_1e-16_ohm_m2": 91.7}, "ground_state": {"method": "r²SCAN", "program": "dft", "energy_above_hull_meV_per_atom": 76, "magnetic_order": "none"}, "notes_on_the_results": {"notes": ["The plasma frequency is 4.23 eV in the ab plane and 1.67 along c, with a root mean square of 3.59. On their own k-mesh, these sums have 0.34 states per eV and atom at the Fermi level.", "The resistivity times λ is 18.2 × 10⁻¹⁶ Ω m² in the ab plane and 91.7 along c, with a harmonic mean of 24.8."]}, "run_times": {"this_property": ["r²SCAN single point with band energies (10 atoms, 192 k-points, bands at 40 k-points): 27 s on 4 vCPUs (AMD EPYC).", "r²SCAN single point with band energies, 6 runs (10 atoms, 192 k-points): from 14 s (bands at 93 k-points) to 43 s (bands at 320 k-points) on 16 vCPUs (AMD EPYC), summing to 3.1 min.", "BoltzTraP2, band interpolation and Boltzmann transport, 4 runs (10 atoms, 6 bands): from 4 s (40 irreducible k-points) to 8 s (550 irreducible k-points) on 4 vCPUs (AMD EPYC), summing to 21 s.", "Together these used 53 vCPU-minutes."]}}